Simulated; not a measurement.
{"formula": "Pd6AuZn", "space_group": "P4/mmm", "property": "relaxed structure and formation energy", "method": {"name": "r²SCAN", "program": "dft", "known_error": "On alloys and other crystals with few anions or none in our tests, it missed measured formation enthalpies by 0.05 eV per atom and volumes by 1.5% on average. Its competing phases and elements may have used any of our builds. Put on one zero, their energies agreed within 0.13 meV per atom in nine of ten, but about one magnetic run in fifty ended in another state."}, "notes": ["A learned potential took the relaxation's first steps, and DFT finished it. No distortion of lower symmetry was looked for, except any that an order of spins or orbitals brings, so the crystal may be unstable against one.", "The values with spin–orbit coupling rest on a further run, with no atom moved. All the others leave it out.", "The hull is built from a list of measured and predicted phases of these elements, in the same method. Most of those were relaxed by a learned potential and then loosely by DFT, which in a few left the potential's cell as it was.", "In our tests the cohesive energies of 22 transition metals missed by 0.4 eV per atom on average, and a compound carries its elements' errors in proportion.", "The states at the Fermi level are averaged over about 0.1 eV.", "A label such as Pd1 counts that element's sites, in the structure's order.", "The formation energy is relative to fcc Pd (ferromagnetic in r²SCAN, unlike the real metal; the moments lower that metal by about 10 meV per Pd atom), fcc Au and hcp Zn."], "values": {"formation_energy_eV_per_atom": -0.203, "energy_above_hull_meV_per_atom": 8, "cohesive_energy_eV_per_atom": 3.89, "band_gap_eV": 0.0, "states_at_fermi_level_per_eV_per_atom": 1.03, "unenhanced_sommerfeld_coefficient_mJ_per_K2_per_mol_of_atoms": 2.42, "density_g_per_cm3": 12.46, "volume_Å3_per_atom": 15.01, "magnetic_order": "none", "formation_energy_with_spin_orbit_eV_per_atom": -0.206, "band_gap_with_spin_orbit_eV": 0.0, "states_at_fermi_level_with_spin_orbit_per_eV_per_atom": 1.02, "dimensions_of_bonding": 3, "is_polar": false, "nearest_neighbours_Å": {"Pd–Pd": 2.71, "Pd–Zn": 2.71, "Pd–Au": 2.79}, "neighbours": {"Pd1": "4 Au at 2.79 Å and 8 Pd at 2.81 Å [cuboctahedron]", "Pd2": "8 Pd at 2.71 Å and 4 Zn at 2.79 Å [cuboctahedron]", "Pd3": "8 Pd (2 at 2.71, 4 at 2.79 and 2 at 2.81 Å), 2 Zn at 2.71 Å and 2 Au at 2.81 Å [cuboctahedron]", "Au": "12 Pd (4 at 2.79 and 8 at 2.81 Å) [cuboctahedron]", "Zn": "12 Pd (8 at 2.71 and 4 at 2.79 Å) [cuboctahedron]"}, "shortest_distances_of_other_pairs_Å": {"Au–Zn": 3.85, "Au–Au": 3.95, "Zn–Zn": 3.95}, "lowest_mixture_of_other_formulas": [{"formula": "Pd8Zn", "space_group": "I4/mmm", "share_of_atoms": 0.562, "formation_energy_eV_per_atom": -0.166, "structure_is_from": "OQMD"}, {"formula": "PdAu", "space_group": "I4_1/amd", "share_of_atoms": 0.25, "formation_energy_eV_per_atom": -0.111, "structure_is_from": "our own calculations"}, {"formula": "Pd2Zn", "space_group": "Pnma", "share_of_atoms": 0.188, "formation_energy_eV_per_atom": -0.48, "structure_is_from": "the Materials Project"}], "energy_above_that_mixture_meV_per_atom": 8}, "structure": {"cell": {"a": 3.949, "c": 7.7}, "sites": [["Pd", "1a", 0, 0, 0], ["Pd", "1b", 0, 0, 0.5], ["Pd", "4i", 0, 0.5, 0.2594], ["Au", "1c", 0.5, 0.5, 0], ["Zn", "1d", 0.5, 0.5, 0.5]], "relaxed_in": "r²SCAN", "before_relaxation": {"source": "a calculated one from the Alexandria database", "space_group": "P4/mmm", "cell": {"a": 3.977, "c": 7.835}, "sites": [["Pd", "1a", 0, 0, 0], ["Pd", "1b", 0, 0, 0.5], ["Pd", "4i", 0, 0.5, 0.2586], ["Au", "1c", 0.5, 0.5, 0], ["Zn", "1d", 0.5, 0.5, 0.5]]}}, "notes_on_the_results": {"notes": ["Another structure of this formula, one from Alexandria in space group C2/m, lies 6 meV per atom below the crystal. That structure has a formation energy of −0.209 eV per atom and 15.0 Å³ per atom, and is listed with 8 atoms in its primitive cell. On its own mesh of k-points, that structure's gap is zero in r²SCAN.", "No lower state came from starting with parallel or opposed spins. The relaxation ended with a net 0.09 μB in its cell of 8 atoms, which counts as only a trace, so the final run had no spin."]}, "run_times": {"relaxation_and_ground_state": ["The learned potential PET-MAD, first guess at the structure, which DFT may not use (8 atoms): 12 s on 4 vCPUs (Intel Xeon).", "r²SCAN single point, 17 runs: from 5 s (8 atoms, 64 k-points, spin-polarised) to 42 s (16 atoms, 196 k-points, spin-polarised, light settings) on 4 vCPUs (AMD EPYC), summing to 4.8 min.", "r²SCAN relaxation, 3 runs (8 atoms, 5 steps): from 8 s (810 k-points) to 21 s (294 k-points, spin-polarised) on 16 vCPUs (Intel Xeon), summing to 49 s.", "r²SCAN single point with band energies (8 atoms, 384 k-points, bands at 186 k-points): 10 s on 4 vCPUs (AMD EPYC).", "r²SCAN single point with density of states (8 atoms, 144 k-points, 1,152-point k-mesh for the density of states): 10 s on 4 vCPUs (AMD EPYC).", "r²SCAN+SOC single point with density of states (8 atoms, 144 k-points, 1,152-point k-mesh for the density of states): 35 s on 16 vCPUs (Intel Xeon).", "Together these used 44 vCPU-minutes."]}}